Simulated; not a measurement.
{"formula": "CoIr4Ga3", "space_group": "I4/mmm", "property": "magnetocrystalline anisotropy and orbital moments", "method": {"name": "r²SCAN with spin–orbit coupling, in the projected form, by second variation, summed by tetrahedra", "program": "dft", "known_error": "On 20 ferromagnetic metals in our tests, given their measured structures and orders, it had the measured easy direction for 16 and the anisotropy constant within a factor of two for 10, but another order can reverse its sign. r²SCAN has no unique form for spins that can tilt. On 60 random magnets with small cells, in the DFT code but with smearing, older PAW data and coarser k-meshes, the spin–orbit part in its multicollinear form, which we trust less, differed from the projected form's by a median of 21%, and had the other sign for 6. In the projected form, second variation came within 10% of self-consistent runs for 56 of the 58 of those that had both."}, "notes": ["With so heavy an element, second variation can be a third off a self-consistent result.", "The anisotropy is for 0 K, and includes the dipolar energy. We haven't tested the orbital moments against measurements.", "The remaining notes are on the crystal's structure and ground state.", "r²SCAN can give a metal moments that are too large, or that the real one lacks, and can choose the wrong order."], "structure": {"cell": {"a": 4.251, "c": 12.013}, "sites": [["Co", "2a", 0, 0, 0], ["Ir", "8g", 0, 0.5, 0.1256], ["Ga", "2b", 0, 0, 0.5], ["Ga", "4e", 0, 0, 0.2467]], "relaxed_in": "r²SCAN", "starting_structure": "a calculated one from the Alexandria database"}, "values": {"anisotropy_constant_MJ_per_m3": -5.11, "anisotropy_energy_meV_per_magnetic_atom": -3.5, "easy_plane_at_right_angles_to": "c", "direction_is_clear_of_the_k_point_error": true, "field_that_turns_it_out_of_the_plane_T": 49, "spin_magnetisation_T": 0.26, "orbital_moments_μB": {"spins along c": {"Co": 0.099, "Ir": 0.003}, "spins along a": {"Co": 0.097, "Ir": 0.005}}}, "ground_state": {"method": "r²SCAN", "program": "dft", "energy_above_hull_meV_per_atom": 0, "magnetic_order": "ferromagnetic"}, "notes_on_the_results": {"notes": ["Spin–orbit coupling is added to the collinear state by second variation. In r²SCAN the spin moments within atomic spheres are Co 2.03, Ir 0.14 μB.", "The spins lie in the plane at right angles to c. Along c they cost 3.46 meV per magnetic atom more, so K = −5.11 MJ/m³, to within about 0.09 from the k-points and how they are summed.", "In meV per magnetic atom, the energy along a less that along c is made of −3.47 from spin–orbit coupling in second variation with smearing, +0.01 from removing the smearing and +0.00 from the dipolar fields between the atoms (without a sample's shape). Half the change in each element's spin–orbit energy is Co +0.13, Ir −3.38, Ga +0.02. That splits what two elements cause together equally between them, and would add up to the first part if second order were exact.", "Orbital moments are means over a site's atoms, projected on orthogonalised (Löwdin) atomic orbitals, in second variation, and positive where parallel to the atom's spin.", "As a magnet it has no easy axis, and so no magnetic hardness.", "The dipolar part is summed over the spin density of the run without spin–orbit coupling. It leaves out each atom's field on itself, taking an atom to be all the points that lie nearest to it.", "In its projected form, r²SCAN sees the spin density only along the direction that is being tested, so a tilt of the spins away from that direction has no exchange field.", "The finest k-mesh has 11,664 points. The directions' energies are summed on it by tetrahedra, which have no smearing but converge more slowly with the k-mesh. The density, the spin and orbital moments and the elements' shares have a Gaussian smearing of 0.1 eV. The PAW data and the cutoff, of 627 eV, are the defaults of the DFT code."]}, "run_times": {"this_property": ["r²SCAN single point (8 atoms, 432 k-points, spin-polarised): 32 s on 4 vCPUs (Intel Xeon).", "NumPy and SciPy, dipolar sum over the spin density: 6 s on 4 vCPUs (Intel Xeon).", "r²SCAN single point with force-theorem magnetic anisotropy, continued from the converged state, 2 runs (8 atoms, 432 k-points, spin-polarised): 5.2 min (3,456-point k-mesh for the non-self-consistent bands) and 11 min (11,664-point k-mesh for the non-self-consistent bands) on 4 vCPUs (Intel Xeon).", "Together these used 66 vCPU-minutes."]}}